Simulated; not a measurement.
{"formula": "Cs2InPu3O12", "space_group": "C2/m", "property": "Bader charges", "method": {"name": "r²SCAN+U (U = 1 eV on Pu), with Bader's analysis of the density", "program": "our DFT code", "known_error": "In our tests on over 100 crystals, our DFT code's and VASP's mean charges of an element differed by 0.01 e in the median, and by about 0.3 e at most, in perchlorates, where our DFT code's match a calculation with all the electrons."}, "notes": ["Sites are numbered by element in the order of the structure's list, and are given only where an element's atoms differ by 0.05 e or more.", "A Bader charge is not an oxidation state: in a salt it's usually smaller, and in an alloy it also counts how the atoms share the space.", "Our own script averages the atoms' charges, and gives any maximum of the density on a bond between two like atoms of a non-metal or metalloid to those atoms.", "The values leave out spin–orbit coupling.", "The remaining notes are on the crystal's structure and ground state.", "With spin–orbit coupling a gap in r²SCAN+U is usually too narrow, so it needn't be nearer the real one than the gap without.", "r²SCAN+U can choose the wrong magnetic order, or give one to a crystal that really has none.", "With a U, an order of the f orbitals can distort a crystal far more than it really does."], "caution": "The crystal's structure or ground state is in some doubt; see the notes after the results.", "structure": {"cell": {"a": 12.943, "b": 7.98, "c": 7.528, "beta": 122.17}, "sites": [["Cs", "4i", 0.3834, 0, 0.6429], ["In", "2a", 0, 0, 0], ["Pu", "2c", 0, 0, 0.5], ["Pu", "4e", 0.25, 0.25, 0], ["O", "4i", 0.0699, 0, 0.3359], ["O", "4i", 0.3107, 0, 0.0491], ["O", "8j", 0.1285, 0.194, 0.0662], ["O", "8j", 0.1324, 0.2059, 0.7039]], "relaxed_in": "r²SCAN+U (U = 1 eV on Pu)", "starting_structure": "a calculated one from the Alexandria database"}, "values": {"mean_charges_e": {"Cs": 0.93, "In": 2.05, "Pu": 2.74, "O": -1.01}, "charges_of_unlike_sites_e": {"Pu1": 2.61, "Pu2": 2.8}, "mean_basin_volumes_Å3": {"Cs": 40.2, "In": 11.6, "Pu": 13.8, "O": 16.2}}, "ground_state": {"method": "r²SCAN+U", "program": "our DFT code", "energy_above_hull_meV_per_atom": 68, "magnetic_order": "antiferromagnetic"}, "notes_on_the_results": {"notes": ["The remaining notes are on the crystal's structure and ground state.", "The crystal's relaxation began in space group R-3m with 18 atoms in the primitive cell, and didn't keep that symmetry.", "The ground state's moments on plutonium are the spins alone, without the orbital moments that spin–orbit coupling brings. The real moments on plutonium, and their order, may be quite different, or they may vanish.", "The ground state's band edges weren't searched for again with spin–orbit coupling, so its gap with that may be too wide."]}, "run_times": {"this_property": ["Our DFT code, r²SCAN+U single point with Bader charges (36 atoms, 64 k-points, spin-polarised): 2.1 min on 16 vCPUs (Intel Xeon)."]}}